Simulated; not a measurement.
{"material": "amorphous Be₀.₆Ta₀.₄O₁.₆ on 4H-SiC", "family": "amorphous insulators on GaN and silicon carbide", "design": {"channel": "4H-SiC", "host": "Be", "guest": "Ta", "share": 0.4, "nitrogen": 0}, "what": "one periodic stack of amorphous Be₀.₆Ta₀.₄O₁.₆ and 4H-SiC(0001), with two interfaces", "formula": "Be24Ta16C120H24O76Si120", "method": "Quenched from the melt with the learned potential PET-MAD, and partly relaxed in r²SCAN with the channel's inner planes held. The barriers use this stack's line-up, HSE06 edges for the channel, and dielectric-dependent PBE0 edges for the vibrating glass. The channel is two mirrored halves, whose backs are capped with hydrogen and face each other across a gap.", "check_against_measurements": {"summary": "Barriers for holes were compared with 18 photoemission values from three groups, mostly of simple oxides on GaN. A change of insulator within one group's values was 0.63 eV off, against 1.03 eV for predicting no change, but among the metal oxides alone it was hardly better than predicting no change. Barriers for electrons failed the same check (1.6 eV off, no better than no change), and oxynitrides, the interface's own dipole and the other properties are unchecked.", "properties": {"barrier for holes": {"bar": "missed, with an error in a change of 0.63 eV, where 0.5 was allowed and predicting no change gives 1.03", "least_change_taken_as_resolved": "0.65 eV"}}, "failed": {"barrier for electrons": "an error in a change of 1.63 eV, against a bar of 0.50 and 1.60 for predicting no change"}}, "known_limit": "Against 12 measured cases on GaN and SiC, ten of this method's conduction edges were within about 0.8 eV, as often high as low. MgO's was about 3 eV too low, and that of an oxide of Al and Ti 1.5 eV too high. So a change in the barrier for electrons between insulators was no better than predicting none.", "caveats": ["By our own rule, a cell is partly crystallised if its cations' strongest Bragg peak is over half a perfect crystal's. Glassy ones have 0.15 to 0.4 of it, and some lie between.", "The hybrid's gaps of these glasses can miss those of real films by about 2 eV either way. Silica's is 9.9 eV against a measured 8.9 (Afanas'ev and Stesmans, 2000), and MgO's barriers on GaN are 2.3 eV for holes and 0.1 for electrons, against a measured 1.2 and 2.8 (Supardan and colleagues, 2019)."], "quench_ps": 13.8, "partly_crystallised": false, "strongest_bragg_peak_of_the_cations": 0.227, "barriers_ev": {"electrons": 0.094, "holes": 2.992}, "r2scan_gap_at_one_k_point_ev": 2.102, "largest_force_left_ev_angstrom": 0.087, "structure_from_learned_potential": {"lattice_angstrom": [[9.228, 5.328, 0.0], [-9.228, 5.328, 0.0], [0.0, 0.0, 44.584]], "sites_fractional": [["Si", 0.9937, 0.4961, 0.6152], ["Si", 0.1654, 0.8279, 0.616], ["Si", 0.9987, 0.0008, 0.6138], ["Si", 0.1714, 0.3336, 0.6149], ["Si", 0.3278, 0.6639, 0.614], ["Si", 0.3268, 0.1622, 0.6151], ["Si", 0.5017, 0.5062, 0.6142], ["Si", 0.6634, 0.832, 0.613], ["Si", 0.5014, 0.9976, 0.6158], ["Si", 0.6675, 0.3322, 0.6131], ["Si", 0.8331, 0.6736, 0.6151], ["Si", 0.8307, 0.1602, 0.615], ["C", 0.1616, 0.662, 0.6005], ["C", 0.3325, 0.9969, 0.6021], ["C", 0.1647, 0.1658, 0.5998], ["C", 0.3339, 0.5012, 0.6], ["C", 0.4955, 0.8297, 0.6001], ["C", 0.4974, 0.3329, 0.6023], ["C", 0.6672, 0.6676, 0.5995], ["C", 0.8315, 0.9972, 0.5995], ["C", 0.6667, 0.1651, 0.6002], ["C", 0.8322, 0.5035, 0.6008], ["C", 0.0024, 0.8343, 0.6011], ["C", 0.9991, 0.3308, 0.6022], ["Si", 0.1657, 0.6659, 0.5583], ["Si", 0.333, 0.9991, 0.559], ["Si", 0.1662, 0.1665, 0.558], ["Si", 0.3336, 0.5004, 0.558], ["Si", 0.4989, 0.8326, 0.5581], ["Si", 0.4991, 0.3332, 0.5587], ["Si", 0.6668, 0.6668, 0.5578], ["Si", 0.8331, 0.9997, 0.5578], ["Si", 0.6666, 0.166, 0.5582], ["Si", 0.8335, 0.5011, 0.5583], ["Si", 0.0007, 0.8334, 0.5585], ["Si", 0.9997, 0.3327, 0.5589], ["C", 0.1667, 0.5, 0.5442], ["C", 0.3333, 0.8333, 0.5442], ["C", 0.1667, 1.0, 0.5442], ["C", 0.3333, 0.3333, 0.5442], ["C", 0.5, 0.6667, 0.5442], ["C", 0.5, 0.1667, 0.5442], ["C", 0.6667, 0.5, 0.5442], ["C", 0.8333, 0.8333, 0.5442], ["C", 0.6667, 1.0, 0.5442], ["C", 0.8333, 0.3333, 0.5442], ["C", 0.0, 0.6667, 0.5442], ["C", 0.0, 0.1667, 0.5442], ["Si", 0.1667, 0.5, 0.5017], ["Si", 0.3333, 0.8333, 0.5017], ["Si", 0.1667, 1.0, 0.5017], ["Si", 0.3333, 0.3333, 0.5017], ["Si", 0.5, 0.6667, 0.5017], ["Si", 0.5, 0.1667, 0.5017], ["Si", 0.6667, 0.5, 0.5017], ["Si", 0.8333, 0.8333, 0.5017], ["Si", 0.6667, 1.0, 0.5017], ["Si", 0.8333, 0.3333, 0.5017], ["Si", 0.0, 0.6667, 0.5017], ["Si", 0.0, 0.1667, 0.5017], ["C", 0.1667, 0.6667, 0.4876], ["C", 0.3333, 0.0, 0.4876], ["C", 0.1667, 0.1667, 0.4876], ["C", 0.3333, 0.5, 0.4876], ["C", 0.5, 0.8333, 0.4876], ["C", 0.5, 0.3333, 0.4876], ["C", 0.6667, 0.6667, 0.4876], ["C", 0.8333, 0.0, 0.4876], ["C", 0.6667, 0.1667, 0.4876], ["C", 0.8333, 0.5, 0.4876], ["C", 0.0, 0.8333, 0.4876], ["C", 0.0, 0.3333, 0.4876], ["Si", 0.1667, 0.6667, 0.4452], ["Si", 0.3333, 0.0, 0.4452], ["Si", 0.1667, 0.1667, 0.4452], ["Si", 0.3333, 0.5, 0.4452], ["Si", 0.5, 0.8333, 0.4452], ["Si", 0.5, 0.3333, 0.4452], ["Si", 0.6667, 0.6667, 0.4452], ["Si", 0.8333, 0.0, 0.4452], ["Si", 0.6667, 0.1667, 0.4452], ["Si", 0.8333, 0.5, 0.4452], ["Si", 0.0, 0.8333, 0.4452], ["Si", 0.0, 0.3333, 0.4452], ["C", 1.0, 0.5, 0.4312], ["C", 0.1667, 0.8333, 0.4312], ["C", 0.0, 0.0, 0.4312], ["C", 0.1667, 0.3333, 0.4312], ["C", 0.3333, 0.6667, 0.4312], ["C", 0.3333, 0.1667, 0.4312], ["C", 0.5, 0.5, 0.4312], ["C", 0.6667, 0.8333, 0.4312], ["C", 0.5, 1.0, 0.4312], ["C", 0.6667, 0.3333, 0.4312], ["C", 0.8333, 0.6667, 0.4312], ["C", 0.8333, 0.1667, 0.4312], ["Si", 1.0, 0.5, 0.3888], ["Si", 0.1667, 0.8333, 0.3888], ["Si", 0.0, 0.0, 0.3888], ["Si", 0.1667, 0.3333, 0.3888], ["Si", 0.3333, 0.6667, 0.3888], ["Si", 0.3333, 0.1667, 0.3888], ["Si", 0.5, 0.5, 0.3888], ["Si", 0.6667, 0.8333, 0.3888], ["Si", 0.5, 1.0, 0.3888], ["Si", 0.6667, 0.3333, 0.3888], ["Si", 0.8333, 0.6667, 0.3888], ["Si", 0.8333, 0.1667, 0.3888], ["C", 0.1667, 0.6667, 0.3746], ["C", 0.3333, 0.0, 0.3746], ["C", 0.1667, 0.1667, 0.3746], ["C", 0.3333, 0.5, 0.3746], ["C", 0.5, 0.8333, 0.3746], ["C", 0.5, 0.3333, 0.3746], ["C", 0.6667, 0.6667, 0.3746], ["C", 0.8333, 0.0, 0.3746], ["C", 0.6667, 0.1667, 0.3746], ["C", 0.8333, 0.5, 0.3746], ["C", 0.0, 0.8333, 0.3746], ["C", 0.0, 0.3333, 0.3746], ["H", 0.1667, 0.6667, 0.3506], ["H", 0.3333, 0.0, 0.3506], ["H", 0.1667, 0.1667, 0.3506], ["H", 0.3333, 0.5, 0.3506], ["H", 0.5, 0.8333, 0.3506], ["H", 0.5, 0.3333, 0.3506], ["H", 0.6667, 0.6667, 0.3506], ["H", 0.8333, 0.0, 0.3506], ["H", 0.6667, 0.1667, 0.3506], ["H", 0.8333, 0.5, 0.3506], ["H", 0.0, 0.8333, 0.3506], ["H", 0.0, 0.3333, 0.3506], ["Si", 0.0066, 0.5105, 0.0008], ["Si", 0.1722, 0.8413, 0.9998], ["Si", 0.0045, 0.0088, 0.9968], ["Si", 0.1699, 0.3444, 0.9975], ["Si", 0.336, 0.6745, 0.0002], ["Si", 0.3402, 0.1779, 0.9984], ["Si", 0.5052, 0.5065, 0.9997], ["Si", 0.664, 0.8363, 0.001], ["Si", 0.4997, 0.0069, 0.0005], ["Si", 0.6694, 0.3415, 0.0017], ["Si", 0.837, 0.6757, 0.0001], ["Si", 0.8284, 0.1747, 0.9968], ["C", 0.1713, 0.6751, 0.0152], ["C", 0.3347, 0.0091, 0.0142], ["C", 0.1705, 0.1759, 0.0118], ["C", 0.3373, 0.5066, 0.0132], ["C", 0.5006, 0.8399, 0.0146], ["C", 0.5028, 0.3411, 0.0147], ["C", 0.6693, 0.6719, 0.0148], ["C", 0.8344, 0.007, 0.0115], ["C", 0.6664, 0.1724, 0.0146], ["C", 0.838, 0.5088, 0.0139], ["C", 0.0038, 0.8413, 0.0129], ["C", 0.0005, 0.3378, 0.0127], ["Si", 0.1676, 0.6682, 0.0568], ["Si", 0.3334, 0.0019, 0.0563], ["Si", 0.1673, 0.1684, 0.0552], ["Si", 0.3338, 0.5007, 0.0559], ["Si", 0.4998, 0.8343, 0.0566], ["Si", 0.4999, 0.3342, 0.0566], ["Si", 0.667, 0.6672, 0.0567], ["Si", 0.834, 0.0018, 0.0552], ["Si", 0.6668, 0.1673, 0.0565], ["Si", 0.8344, 0.5018, 0.0565], ["Si", 0.0007, 0.835, 0.0558], ["Si", 0.9999, 0.3334, 0.0556], ["C", 0.1667, 0.5, 0.0705], ["C", 0.3333, 0.8333, 0.0705], ["C", 0.1667, 1.0, 0.0705], ["C", 0.3333, 0.3333, 0.0705], ["C", 0.5, 0.6667, 0.0705], ["C", 0.5, 0.1667, 0.0705], ["C", 0.6667, 0.5, 0.0705], ["C", 0.8333, 0.8333, 0.0705], ["C", 0.6667, 1.0, 0.0705], ["C", 0.8333, 0.3333, 0.0705], ["C", 0.0, 0.6667, 0.0705], ["C", 0.0, 0.1667, 0.0705], ["Si", 0.1667, 0.5, 0.1129], ["Si", 0.3333, 0.8333, 0.1129], ["Si", 0.1667, 1.0, 0.1129], ["Si", 0.3333, 0.3333, 0.1129], ["Si", 0.5, 0.6667, 0.1129], ["Si", 0.5, 0.1667, 0.1129], ["Si", 0.6667, 0.5, 0.1129], ["Si", 0.8333, 0.8333, 0.1129], ["Si", 0.6667, 1.0, 0.1129], ["Si", 0.8333, 0.3333, 0.1129], ["Si", 0.0, 0.6667, 0.1129], ["Si", 0.0, 0.1667, 0.1129], ["C", 0.1667, 0.6667, 0.1271], ["C", 0.3333, 0.0, 0.1271], ["C", 0.1667, 0.1667, 0.1271], ["C", 0.3333, 0.5, 0.1271], ["C", 0.5, 0.8333, 0.1271], ["C", 0.5, 0.3333, 0.1271], ["C", 0.6667, 0.6667, 0.1271], ["C", 0.8333, 0.0, 0.1271], ["C", 0.6667, 0.1667, 0.1271], ["C", 0.8333, 0.5, 0.1271], ["C", 0.0, 0.8333, 0.1271], ["C", 0.0, 0.3333, 0.1271], ["Si", 0.1667, 0.6667, 0.1694], ["Si", 0.3333, 0.0, 0.1694], ["Si", 0.1667, 0.1667, 0.1694], ["Si", 0.3333, 0.5, 0.1694], ["Si", 0.5, 0.8333, 0.1694], ["Si", 0.5, 0.3333, 0.1694], ["Si", 0.6667, 0.6667, 0.1694], ["Si", 0.8333, 0.0, 0.1694], ["Si", 0.6667, 0.1667, 0.1694], ["Si", 0.8333, 0.5, 0.1694], ["Si", 0.0, 0.8333, 0.1694], ["Si", 0.0, 0.3333, 0.1694], ["C", 1.0, 0.5, 0.1834], ["C", 0.1667, 0.8333, 0.1834], ["C", 0.0, 0.0, 0.1834], ["C", 0.1667, 0.3333, 0.1834], ["C", 0.3333, 0.6667, 0.1834], ["C", 0.3333, 0.1667, 0.1834], ["C", 0.5, 0.5, 0.1834], ["C", 0.6667, 0.8333, 0.1834], ["C", 0.5, 1.0, 0.1834], ["C", 0.6667, 0.3333, 0.1834], ["C", 0.8333, 0.6667, 0.1834], ["C", 0.8333, 0.1667, 0.1834], ["Si", 1.0, 0.5, 0.2259], ["Si", 0.1667, 0.8333, 0.2259], ["Si", 0.0, 0.0, 0.2259], ["Si", 0.1667, 0.3333, 0.2259], ["Si", 0.3333, 0.6667, 0.2259], ["Si", 0.3333, 0.1667, 0.2259], ["Si", 0.5, 0.5, 0.2259], ["Si", 0.6667, 0.8333, 0.2259], ["Si", 0.5, 1.0, 0.2259], ["Si", 0.6667, 0.3333, 0.2259], ["Si", 0.8333, 0.6667, 0.2259], ["Si", 0.8333, 0.1667, 0.2259], ["C", 0.1667, 0.6667, 0.24], ["C", 0.3333, 0.0, 0.24], ["C", 0.1667, 0.1667, 0.24], ["C", 0.3333, 0.5, 0.24], ["C", 0.5, 0.8333, 0.24], ["C", 0.5, 0.3333, 0.24], ["C", 0.6667, 0.6667, 0.24], ["C", 0.8333, 0.0, 0.24], ["C", 0.6667, 0.1667, 0.24], ["C", 0.8333, 0.5, 0.24], ["C", 0.0, 0.8333, 0.24], ["C", 0.0, 0.3333, 0.24], ["H", 0.1667, 0.6667, 0.264], ["H", 0.3333, 0.0, 0.264], ["H", 0.1667, 0.1667, 0.264], ["H", 0.3333, 0.5, 0.264], ["H", 0.5, 0.8333, 0.264], ["H", 0.5, 0.3333, 0.264], ["H", 0.6667, 0.6667, 0.264], ["H", 0.8333, 0.0, 0.264], ["H", 0.6667, 0.1667, 0.264], ["H", 0.8333, 0.5, 0.264], ["H", 0.0, 0.8333, 0.264], ["H", 0.0, 0.3333, 0.264], ["O", 0.2576, 0.5851, 0.7698], ["Be", 0.6762, 0.0161, 0.8231], ["Ta", 0.9916, 0.3104, 0.8848], ["O", 0.7116, 0.7187, 0.8106], ["Ta", 0.3406, 0.8877, 0.9337], ["O", 0.6098, 0.2352, 0.918], ["O", 0.1778, 0.3777, 0.9609], ["Be", 0.6512, 0.831, 0.7117], ["O", 0.3038, 0.6459, 0.6515], ["O", 0.1671, 0.484, 0.6963], ["O", 0.9318, 0.0943, 0.7679], ["O", 0.7751, 0.7935, 0.6978], ["Be", 0.0429, 0.0785, 0.8697], ["O", 0.1926, 0.8483, 0.9634], ["Ta", 0.8692, 0.7772, 0.8369], ["O", 0.0245, 0.3637, 0.7476], ["O", 0.3031, 0.0056, 0.9109], ["Be", 0.6081, 0.5384, 0.8252], ["O", 0.6372, 0.5193, 0.9133], ["O", 0.9793, 0.4944, 0.6523], ["O", 0.517, 0.5188, 0.8563], ["O", 0.802, 0.1846, 0.9612], ["Be", 0.8193, 0.8007, 0.7323], ["Ta", 0.6741, 0.923, 0.8943], ["O", 0.7045, 0.832, 0.749], ["O", 0.3678, 0.2803, 0.9011], ["Ta", 0.1656, 0.1228, 0.6832], ["Be", 0.9219, 0.8551, 0.6751], ["O", 0.6872, 0.3362, 0.6494], ["O", 0.7419, 0.4979, 0.828], ["O", 0.4719, 0.3496, 0.7497], ["Be", 0.7041, 0.2369, 0.9464], ["O", 0.5089, 0.4677, 0.7986], ["O", 0.0289, 0.4952, 0.8008], ["O", 0.6989, 0.001, 0.6991], ["O", 0.8485, 0.1227, 0.8942], ["Ta", 0.3568, 0.525, 0.6794], ["O", 0.227, 0.8149, 0.7678], ["O", 0.9584, 0.9693, 0.8447], ["O", 0.172, 0.0624, 0.7813], ["O", 0.8255, 0.7022, 0.6516], ["Be", 0.6845, 0.7077, 0.6668], ["O", 0.2625, 0.5032, 0.8309], ["O", 0.2537, 0.7417, 0.7155], ["O", 0.5155, 0.5466, 0.6509], ["O", 0.9236, 0.3864, 0.8553], ["O", 0.7977, 0.3749, 0.7751], ["Be", 0.2504, 0.1144, 0.9059], ["Be", 0.626, 0.6, 0.8831], ["O", 0.0288, 0.186, 0.6987], ["Be", 0.6593, 0.2042, 0.7797], ["O", 0.0872, 0.0575, 0.901], ["Be", 0.0353, 0.3366, 0.7091], ["Be", 0.9598, 0.436, 0.7693], ["O", 0.6553, 0.9422, 0.8538], ["O", 0.0323, 0.5332, 0.9647], ["O", 0.6381, 0.8041, 0.9647], ["Ta", 0.3063, 0.401, 0.8584], ["Ta", 0.1644, 0.5263, 0.9372], ["O", 0.8142, 0.1285, 0.651], ["Be", 0.1976, 0.545, 0.8041], ["Be", 0.9001, 0.2049, 0.7548], ["O", 0.8667, 0.2815, 0.7], ["Be", 0.6519, 0.9776, 0.6637], ["O", 0.4888, 0.0023, 0.9641], ["Be", 0.8688, 0.14, 0.6845], ["Be", 0.7529, 0.9944, 0.7658], ["O", 0.3097, 0.1168, 0.7098], ["Be", 0.1894, 0.4238, 0.761], ["Ta", 0.79, 0.4078, 0.6854], ["O", 0.0573, 0.9337, 0.6959], ["O", 0.2037, 0.3415, 0.6506], ["Ta", 0.5137, 0.3264, 0.9318], ["O", 0.3023, 0.1475, 0.6511], ["O", 0.3279, 0.6762, 0.9634], ["O", 0.2092, 0.4392, 0.8949], ["O", 0.7277, 0.1278, 0.7526], ["O", 0.6626, 0.8338, 0.6499], ["O", 0.0162, 0.016, 0.961], ["Be", 0.6975, 0.1339, 0.7175], ["O", 0.6697, 0.3447, 0.9652], ["O", 0.0943, 0.2363, 0.8594], ["Ta", 0.0906, 0.8617, 0.777], ["O", 0.9774, 0.4114, 0.9168], ["O", 0.6645, 0.9295, 0.7951], ["O", 0.3158, 0.2607, 0.8323], ["O", 0.2329, 0.7017, 0.9142], ["O", 0.6233, 0.2276, 0.7085], ["O", 0.8192, 0.8823, 0.9189], ["Ta", 0.3892, 0.278, 0.7915], ["Ta", 0.4827, 0.2966, 0.713], ["O", 0.5057, 0.1925, 0.7879], ["O", 0.958, 0.5807, 0.7018], ["O", 0.5825, 0.7113, 0.9001], ["O", 0.3687, 0.2033, 0.9619], ["O", 0.3451, 0.3559, 0.6965], ["O", 0.5254, 0.5099, 0.9623], ["O", 0.7926, 0.691, 0.8719], ["O", 0.019, 0.7674, 0.8141], ["O", 0.7179, 0.184, 0.8152], ["O", 0.827, 0.6847, 0.9628], ["Be", 0.2585, 0.7097, 0.75], ["O", 0.4961, 0.6813, 0.7007], ["Ta", 0.6855, 0.6941, 0.9387], ["Ta", 0.8298, 0.392, 0.8197], ["Be", 0.0903, 0.1503, 0.7749], ["O", 0.5225, 0.9894, 0.6511], ["O", 0.5254, 0.9327, 0.911], ["O", 0.1585, 0.7972, 0.6527], ["Ta", 0.1414, 0.6564, 0.6825], ["Be", 0.6676, 0.7945, 0.7859], ["O", 0.9371, 0.7927, 0.751], ["Be", 0.9814, 0.9908, 0.9283], ["O", 0.2184, 0.3072, 0.7727], ["O", 0.6583, 0.4705, 0.6966], ["O", 0.998, 0.0024, 0.6506]]}, "structure_after_r2scan": {"lattice_angstrom": [[9.228, 5.328, 0.0], [-9.228, 5.328, 0.0], [0.0, 0.0, 44.584]], "sites_fractional": [["Si", 0.9938, 0.4936, 0.6153], ["Si", 0.1654, 0.8256, 0.6161], ["Si", 0.9984, 0.9976, 0.6138], ["Si", 0.1719, 0.3322, 0.6149], ["Si", 0.3278, 0.6617, 0.6142], ["Si", 0.3265, 0.1597, 0.6155], ["Si", 0.5022, 0.5038, 0.6143], ["Si", 0.6634, 0.8298, 0.613], ["Si", 0.5014, 0.9956, 0.6162], ["Si", 0.6676, 0.3296, 0.6136], ["Si", 0.8331, 0.6705, 0.6148], ["Si", 0.8306, 0.1579, 0.6151], ["C", 0.1618, 0.6602, 0.6008], ["C", 0.3326, 0.9952, 0.6024], ["C", 0.1645, 0.1637, 0.6001], ["C", 0.3345, 0.4998, 0.6002], ["C", 0.4954, 0.828, 0.6004], ["C", 0.4975, 0.3307, 0.6027], ["C", 0.6671, 0.6656, 0.5995], ["C", 0.8317, 0.9954, 0.5997], ["C", 0.6666, 0.1632, 0.6004], ["C", 0.8318, 0.5008, 0.6011], ["C", 0.0024, 0.832, 0.6012], ["C", 0.9992, 0.3288, 0.6024], ["Si", 0.1657, 0.6655, 0.5583], ["Si", 0.3331, 0.9987, 0.5591], ["Si", 0.166, 0.166, 0.5581], ["Si", 0.3338, 0.5004, 0.558], ["Si", 0.4987, 0.8321, 0.5582], ["Si", 0.4991, 0.3327, 0.5588], ["Si", 0.6667, 0.6665, 0.5577], ["Si", 0.8331, 0.9994, 0.5578], ["Si", 0.6666, 0.1656, 0.5583], ["Si", 0.8334, 0.5007, 0.5584], ["Si", 0.0008, 0.833, 0.5584], ["Si", 0.9997, 0.3322, 0.5589], ["C", 0.1667, 0.5, 0.5442], ["C", 0.3333, 0.8333, 0.5442], ["C", 0.1667, 1.0, 0.5442], ["C", 0.3333, 0.3333, 0.5442], ["C", 0.5, 0.6667, 0.5442], ["C", 0.5, 0.1667, 0.5442], ["C", 0.6667, 0.5, 0.5442], ["C", 0.8333, 0.8333, 0.5442], ["C", 0.6667, 1.0, 0.5442], ["C", 0.8333, 0.3333, 0.5442], ["C", 0.0, 0.6667, 0.5442], ["C", 0.0, 0.1667, 0.5442], ["Si", 0.1667, 0.5, 0.5017], ["Si", 0.3333, 0.8333, 0.5017], ["Si", 0.1667, 1.0, 0.5017], ["Si", 0.3333, 0.3333, 0.5017], ["Si", 0.5, 0.6667, 0.5017], ["Si", 0.5, 0.1667, 0.5017], ["Si", 0.6667, 0.5, 0.5017], ["Si", 0.8333, 0.8333, 0.5017], ["Si", 0.6667, 1.0, 0.5017], ["Si", 0.8333, 0.3333, 0.5017], ["Si", 0.0, 0.6667, 0.5017], ["Si", 0.0, 0.1667, 0.5017], ["C", 0.1667, 0.6667, 0.4876], ["C", 0.3333, 0.0, 0.4876], ["C", 0.1667, 0.1667, 0.4876], ["C", 0.3333, 0.5, 0.4876], ["C", 0.5, 0.8333, 0.4876], ["C", 0.5, 0.3333, 0.4876], ["C", 0.6667, 0.6667, 0.4876], ["C", 0.8333, 0.0, 0.4876], ["C", 0.6667, 0.1667, 0.4876], ["C", 0.8333, 0.5, 0.4876], ["C", 0.0, 0.8333, 0.4876], ["C", 0.0, 0.3333, 0.4876], ["Si", 0.1667, 0.6667, 0.4452], ["Si", 0.3333, 0.0, 0.4452], ["Si", 0.1667, 0.1667, 0.4452], ["Si", 0.3333, 0.5, 0.4452], ["Si", 0.5, 0.8333, 0.4452], ["Si", 0.5, 0.3333, 0.4452], ["Si", 0.6667, 0.6667, 0.4452], ["Si", 0.8333, 0.0, 0.4452], ["Si", 0.6667, 0.1667, 0.4452], ["Si", 0.8333, 0.5, 0.4452], ["Si", 0.0, 0.8333, 0.4452], ["Si", 0.0, 0.3333, 0.4452], ["C", 1.0, 0.5, 0.4312], ["C", 0.1667, 0.8333, 0.4312], ["C", 0.0, 0.0, 0.4312], ["C", 0.1667, 0.3333, 0.4312], ["C", 0.3333, 0.6667, 0.4312], ["C", 0.3333, 0.1667, 0.4312], ["C", 0.5, 0.5, 0.4312], ["C", 0.6667, 0.8333, 0.4312], ["C", 0.5, 1.0, 0.4312], ["C", 0.6667, 0.3333, 0.4312], ["C", 0.8333, 0.6667, 0.4312], ["C", 0.8333, 0.1667, 0.4312], ["Si", 1.0, 0.5, 0.3888], ["Si", 0.1667, 0.8333, 0.3888], ["Si", 0.0, 0.0, 0.3888], ["Si", 0.1667, 0.3333, 0.3888], ["Si", 0.3333, 0.6667, 0.3888], ["Si", 0.3333, 0.1667, 0.3888], ["Si", 0.5, 0.5, 0.3888], ["Si", 0.6667, 0.8333, 0.3888], ["Si", 0.5, 1.0, 0.3888], ["Si", 0.6667, 0.3333, 0.3888], ["Si", 0.8333, 0.6667, 0.3888], ["Si", 0.8333, 0.1667, 0.3888], ["C", 0.1667, 0.6667, 0.3746], ["C", 0.3333, 0.0, 0.3746], ["C", 0.1667, 0.1667, 0.3746], ["C", 0.3333, 0.5, 0.3746], ["C", 0.5, 0.8333, 0.3746], ["C", 0.5, 0.3333, 0.3746], ["C", 0.6667, 0.6667, 0.3746], ["C", 0.8333, 0.0, 0.3746], ["C", 0.6667, 0.1667, 0.3746], ["C", 0.8333, 0.5, 0.3746], ["C", 0.0, 0.8333, 0.3746], ["C", 0.0, 0.3333, 0.3746], ["H", 0.1667, 0.6667, 0.3506], ["H", 0.3333, 0.0, 0.3506], ["H", 0.1667, 0.1667, 0.3506], ["H", 0.3333, 0.5, 0.3506], ["H", 0.5, 0.8333, 0.3506], ["H", 0.5, 0.3333, 0.3506], ["H", 0.6667, 0.6667, 0.3506], ["H", 0.8333, 0.0, 0.3506], ["H", 0.6667, 0.1667, 0.3506], ["H", 0.8333, 0.5, 0.3506], ["H", 0.0, 0.8333, 0.3506], ["H", 0.0, 0.3333, 0.3506], ["Si", 0.0044, 0.5057, 0.0011], ["Si", 0.1701, 0.8369, 0.0002], ["Si", 0.0022, 0.0042, 0.9971], ["Si", 0.1684, 0.3399, 0.9985], ["Si", 0.3341, 0.6702, 0.0006], ["Si", 0.3379, 0.173, 0.9991], ["Si", 0.5027, 0.5021, 0.0004], ["Si", 0.6626, 0.8318, 0.001], ["Si", 0.498, 0.002, 0.001], ["Si", 0.6669, 0.3366, 0.0018], ["Si", 0.8352, 0.6714, 0.0004], ["Si", 0.827, 0.1701, 0.9975], ["C", 0.1691, 0.6709, 0.0152], ["C", 0.3331, 0.0049, 0.0143], ["C", 0.1685, 0.1716, 0.012], ["C", 0.3358, 0.5033, 0.0135], ["C", 0.4995, 0.8358, 0.0146], ["C", 0.5011, 0.337, 0.0148], ["C", 0.668, 0.6682, 0.0149], ["C", 0.8327, 0.0029, 0.0116], ["C", 0.6646, 0.1685, 0.0147], ["C", 0.8359, 0.5045, 0.0137], ["C", 0.0022, 0.8375, 0.0129], ["C", 0.999, 0.3342, 0.013], ["Si", 0.1673, 0.6675, 0.0568], ["Si", 0.3331, 0.0011, 0.0564], ["Si", 0.1669, 0.1676, 0.0554], ["Si", 0.3337, 0.5003, 0.0562], ["Si", 0.4997, 0.8336, 0.0567], ["Si", 0.4997, 0.3335, 0.0567], ["Si", 0.6668, 0.6666, 0.0568], ["Si", 0.8334, 0.0009, 0.0553], ["Si", 0.6662, 0.1665, 0.0566], ["Si", 0.834, 0.501, 0.0565], ["Si", 0.0004, 0.8342, 0.0559], ["Si", 0.9996, 0.3327, 0.0558], ["C", 0.1667, 0.5, 0.0705], ["C", 0.3333, 0.8333, 0.0705], ["C", 0.1667, 1.0, 0.0705], ["C", 0.3333, 0.3333, 0.0705], ["C", 0.5, 0.6667, 0.0705], ["C", 0.5, 0.1667, 0.0705], ["C", 0.6667, 0.5, 0.0705], ["C", 0.8333, 0.8333, 0.0705], ["C", 0.6667, 1.0, 0.0705], ["C", 0.8333, 0.3333, 0.0705], ["C", 0.0, 0.6667, 0.0705], ["C", 0.0, 0.1667, 0.0705], ["Si", 0.1667, 0.5, 0.1129], ["Si", 0.3333, 0.8333, 0.1129], ["Si", 0.1667, 1.0, 0.1129], ["Si", 0.3333, 0.3333, 0.1129], ["Si", 0.5, 0.6667, 0.1129], ["Si", 0.5, 0.1667, 0.1129], ["Si", 0.6667, 0.5, 0.1129], ["Si", 0.8333, 0.8333, 0.1129], ["Si", 0.6667, 1.0, 0.1129], ["Si", 0.8333, 0.3333, 0.1129], ["Si", 0.0, 0.6667, 0.1129], ["Si", 0.0, 0.1667, 0.1129], ["C", 0.1667, 0.6667, 0.1271], ["C", 0.3333, 0.0, 0.1271], ["C", 0.1667, 0.1667, 0.1271], ["C", 0.3333, 0.5, 0.1271], ["C", 0.5, 0.8333, 0.1271], ["C", 0.5, 0.3333, 0.1271], ["C", 0.6667, 0.6667, 0.1271], ["C", 0.8333, 0.0, 0.1271], ["C", 0.6667, 0.1667, 0.1271], ["C", 0.8333, 0.5, 0.1271], ["C", 0.0, 0.8333, 0.1271], ["C", 0.0, 0.3333, 0.1271], ["Si", 0.1667, 0.6667, 0.1694], ["Si", 0.3333, 0.0, 0.1694], ["Si", 0.1667, 0.1667, 0.1694], ["Si", 0.3333, 0.5, 0.1694], ["Si", 0.5, 0.8333, 0.1694], ["Si", 0.5, 0.3333, 0.1694], ["Si", 0.6667, 0.6667, 0.1694], ["Si", 0.8333, 0.0, 0.1694], ["Si", 0.6667, 0.1667, 0.1694], ["Si", 0.8333, 0.5, 0.1694], ["Si", 0.0, 0.8333, 0.1694], ["Si", 0.0, 0.3333, 0.1694], ["C", 1.0, 0.5, 0.1834], ["C", 0.1667, 0.8333, 0.1834], ["C", 0.0, 0.0, 0.1834], ["C", 0.1667, 0.3333, 0.1834], ["C", 0.3333, 0.6667, 0.1834], ["C", 0.3333, 0.1667, 0.1834], ["C", 0.5, 0.5, 0.1834], ["C", 0.6667, 0.8333, 0.1834], ["C", 0.5, 1.0, 0.1834], ["C", 0.6667, 0.3333, 0.1834], ["C", 0.8333, 0.6667, 0.1834], ["C", 0.8333, 0.1667, 0.1834], ["Si", 1.0, 0.5, 0.2259], ["Si", 0.1667, 0.8333, 0.2259], ["Si", 0.0, 0.0, 0.2259], ["Si", 0.1667, 0.3333, 0.2259], ["Si", 0.3333, 0.6667, 0.2259], ["Si", 0.3333, 0.1667, 0.2259], ["Si", 0.5, 0.5, 0.2259], ["Si", 0.6667, 0.8333, 0.2259], ["Si", 0.5, 1.0, 0.2259], ["Si", 0.6667, 0.3333, 0.2259], ["Si", 0.8333, 0.6667, 0.2259], ["Si", 0.8333, 0.1667, 0.2259], ["C", 0.1667, 0.6667, 0.24], ["C", 0.3333, 0.0, 0.24], ["C", 0.1667, 0.1667, 0.24], ["C", 0.3333, 0.5, 0.24], ["C", 0.5, 0.8333, 0.24], ["C", 0.5, 0.3333, 0.24], ["C", 0.6667, 0.6667, 0.24], ["C", 0.8333, 0.0, 0.24], ["C", 0.6667, 0.1667, 0.24], ["C", 0.8333, 0.5, 0.24], ["C", 0.0, 0.8333, 0.24], ["C", 0.0, 0.3333, 0.24], ["H", 0.1667, 0.6667, 0.264], ["H", 0.3333, 0.0, 0.264], ["H", 0.1667, 0.1667, 0.264], ["H", 0.3333, 0.5, 0.264], ["H", 0.5, 0.8333, 0.264], ["H", 0.5, 0.3333, 0.264], ["H", 0.6667, 0.6667, 0.264], ["H", 0.8333, 0.0, 0.264], ["H", 0.6667, 0.1667, 0.264], ["H", 0.8333, 0.5, 0.264], ["H", 0.0, 0.8333, 0.264], ["H", 0.0, 0.3333, 0.264], ["O", 0.26, 0.5622, 0.769], ["Be", 0.6738, 0.9995, 0.823], ["Ta", 0.9915, 0.2931, 0.8845], ["O", 0.6998, 0.6953, 0.8117], ["Ta", 0.3381, 0.8718, 0.9348], ["O", 0.6057, 0.2187, 0.9183], ["O", 0.1774, 0.3711, 0.9617], ["Be", 0.6457, 0.8159, 0.7112], ["O", 0.3019, 0.6409, 0.652], ["O", 0.1661, 0.4754, 0.6968], ["O", 0.9299, 0.0725, 0.7671], ["O", 0.7686, 0.7784, 0.6978], ["Be", 0.0324, 0.0539, 0.8704], ["O", 0.19, 0.8391, 0.9637], ["Ta", 0.8606, 0.7501, 0.8371], ["O", 0.025, 0.3437, 0.7477], ["O", 0.3044, 0.9923, 0.9117], ["Be", 0.6037, 0.5143, 0.8251], ["O", 0.63, 0.5005, 0.9142], ["O", 0.9801, 0.49, 0.6527], ["O", 0.5153, 0.4931, 0.8566], ["O", 0.8009, 0.1786, 0.9618], ["Be", 0.8104, 0.7777, 0.7322], ["Ta", 0.6714, 0.906, 0.8939], ["O", 0.6982, 0.8117, 0.7494], ["O", 0.361, 0.2613, 0.9002], ["Ta", 0.1596, 0.1072, 0.6834], ["Be", 0.9159, 0.8427, 0.675], ["O", 0.6866, 0.3302, 0.65], ["O", 0.745, 0.4834, 0.8276], ["O", 0.4725, 0.3247, 0.7494], ["Be", 0.7025, 0.2279, 0.9469], ["O", 0.505, 0.4389, 0.7989], ["O", 0.0303, 0.473, 0.8005], ["O", 0.6963, 0.989, 0.6992], ["O", 0.8487, 0.1048, 0.8941], ["Ta", 0.353, 0.5133, 0.6794], ["O", 0.2149, 0.7803, 0.7683], ["O", 0.9421, 0.9405, 0.8464], ["O", 0.1681, 0.0359, 0.7805], ["O", 0.8245, 0.6956, 0.6516], ["Be", 0.6798, 0.6968, 0.6656], ["O", 0.2619, 0.4773, 0.8302], ["O", 0.2553, 0.7308, 0.7154], ["O", 0.5177, 0.5425, 0.6514], ["O", 0.9244, 0.3715, 0.8552], ["O", 0.7989, 0.357, 0.7747], ["Be", 0.2457, 0.0949, 0.9054], ["Be", 0.6238, 0.5787, 0.8834], ["O", 0.0277, 0.1757, 0.6988], ["Be", 0.6608, 0.1861, 0.7792], ["O", 0.0823, 0.035, 0.9014], ["Be", 0.0356, 0.3276, 0.7088], ["Be", 0.961, 0.418, 0.7689], ["O", 0.6474, 0.9273, 0.8537], ["O", 0.0283, 0.5238, 0.9646], ["O", 0.6347, 0.7937, 0.9648], ["Ta", 0.3037, 0.3744, 0.8582], ["Ta", 0.1585, 0.5132, 0.9378], ["O", 0.8131, 0.1236, 0.6513], ["Be", 0.1996, 0.5222, 0.8034], ["Be", 0.9001, 0.1845, 0.7539], ["O", 0.8682, 0.2732, 0.7005], ["Be", 0.6497, 0.9703, 0.6636], ["O", 0.4858, 0.9934, 0.9645], ["Be", 0.8682, 0.1332, 0.6842], ["Be", 0.7501, 0.9738, 0.7657], ["O", 0.3031, 0.1019, 0.7097], ["Be", 0.1911, 0.4012, 0.7599], ["Ta", 0.7923, 0.3997, 0.6856], ["O", 0.0492, 0.9186, 0.6967], ["O", 0.2059, 0.3415, 0.6506], ["Ta", 0.5077, 0.3086, 0.9316], ["O", 0.3006, 0.1429, 0.6518], ["O", 0.3247, 0.6699, 0.9635], ["O", 0.2068, 0.4191, 0.8942], ["O", 0.7265, 0.1092, 0.7526], ["O", 0.6618, 0.8285, 0.65], ["O", 0.0119, 0.008, 0.9613], ["Be", 0.6921, 0.1175, 0.7177], ["O", 0.665, 0.3356, 0.965], ["O", 0.0914, 0.212, 0.8597], ["Ta", 0.0826, 0.8343, 0.7763], ["O", 0.9749, 0.3907, 0.9169], ["O", 0.6633, 0.9113, 0.7953], ["O", 0.3111, 0.2323, 0.8319], ["O", 0.2277, 0.687, 0.9143], ["O", 0.6216, 0.213, 0.7084], ["O", 0.8152, 0.8679, 0.9192], ["Ta", 0.385, 0.2503, 0.7911], ["Ta", 0.4801, 0.2801, 0.7119], ["O", 0.5046, 0.168, 0.7879], ["O", 0.96, 0.5701, 0.7027], ["O", 0.5822, 0.6936, 0.8994], ["O", 0.3649, 0.1949, 0.9623], ["O", 0.3442, 0.3477, 0.6976], ["O", 0.5201, 0.5025, 0.9629], ["O", 0.7908, 0.6656, 0.8726], ["O", 0.0162, 0.7511, 0.8143], ["O", 0.7196, 0.1671, 0.8152], ["O", 0.8236, 0.6763, 0.9629], ["Be", 0.2583, 0.6873, 0.7495], ["O", 0.4903, 0.67, 0.7014], ["Ta", 0.6784, 0.6792, 0.9393], ["Ta", 0.8313, 0.3742, 0.8193], ["Be", 0.0893, 0.1252, 0.7731], ["O", 0.5215, 0.9857, 0.6516], ["O", 0.5251, 0.9125, 0.9125], ["O", 0.158, 0.7951, 0.6531], ["Ta", 0.1427, 0.6518, 0.682], ["Be", 0.6613, 0.7735, 0.7863], ["O", 0.9246, 0.7657, 0.7515], ["Be", 0.9764, 0.9751, 0.9288], ["O", 0.2168, 0.2825, 0.7719], ["O", 0.66, 0.459, 0.6981], ["O", 0.9969, 0.9948, 0.6509]]}, "definitions": "The barrier for holes is the channel's valence edge less the insulator's, and that for electrons is the insulator's conduction edge less the channel's. By our own rule, the glass's valence edge passes over one filled level for every 20 anions, which in oxides usually puts it 0.2 to 0.7 eV under the highest, and with nitrogen can put it further. Its conduction edge passes over up to as many empty levels that are spread over fewer than ten atoms.", "run_times": ["r²SCAN and HSE06 on the channel's crystal (8 atoms): 8 s on 16 vCPUs (Intel Xeon).", "melt, quench and vibrations of the glass with PET-MAD, 6 runs (117 atoms): 2,863 to 4,003 s each on 4 vCPUs (AMD EPYC).", "r²SCAN relaxation of the glass in the DFT code, 6 runs (117 atoms): 340 to 501 s each on 16 vCPUs (AMD EPYC, Intel Xeon).", "levels of the glass in the DFT code, once with HSE06 and twice with dielectric-dependent PBE0, 6 runs (117 atoms): 192 to 860 s each on 16 vCPUs (AMD EPYC, Intel Xeon).", "melt and quench of the insulator on the channel with PET-MAD, 10 runs (284 atoms): 579 to 1,883 s each on 16 vCPUs (AMD EPYC, Intel Xeon).", "r²SCAN relaxation of the stack in the DFT code, 10 runs (380 atoms): 166 to 688 s each on 16 vCPUs (Intel Xeon)."]}